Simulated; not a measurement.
{"formula": "Hf4AuInN2", "space_group": "P-6m2", "property": "electric field gradients and quadrupole couplings", "method": {"name": "r²SCAN", "program": "dft", "known_error": "These runs use's own PAW data, which differ from the ground state's."}, "notes": ["The gradients are for atoms at rest. Vzz is the tensor's principal value of largest size. A coupling is the size of eQVzz/h, for the isotope's tabulated quadrupole moment Q (Stone, IAEA, INDC(NDS)-0833, 2021). A site's number counts its element's sites in the structure's order.", "Spin–orbit coupling is left out, which can move the gradients at and beside Hf, Au and In. In our tests it moved some heavy elements' by next to nothing, and Bi's in Bi₂Se₃ by over half."], "caution": "Some of these results are doubtful; see the notes after them.", "structure": {"cell": {"a": 3.254, "c": 14.225}, "sites": [["Hf", "2g", 0, 0, 0.3291], ["Hf", "2h", "1/3", "2/3", 0.1555], ["Au", "1a", 0, 0, 0], ["In", "1d", "1/3", "2/3", 0.5], ["N", "2i", "2/3", "1/3", 0.2415]], "relaxed_in": "r²SCAN", "starting_structure": "a calculated one from the Open Quantum Materials Database"}, "values": {"sites": {"Hf1": {"Vzz_1e21_V_per_m2": 8.59, "asymmetry": 0.0, "isotope": "177Hf", "quadrupole_coupling_size_MHz": 700, "highest_NQR_line_MHz": 150}, "Hf2": {"Vzz_1e21_V_per_m2": 7.02, "asymmetry": 0.0, "isotope": "177Hf", "quadrupole_coupling_size_MHz": 572, "highest_NQR_line_MHz": 123}, "Au": {"Vzz_1e21_V_per_m2": -54.1, "asymmetry": 0.0, "Vzz_axis": "along c", "isotope": "197Au", "quadrupole_coupling_size_MHz": 716, "highest_NQR_line_MHz": 358}, "In": {"Vzz_1e21_V_per_m2": -23.5, "asymmetry": 0.0, "isotope": "115In", "quadrupole_coupling_size_MHz": 439, "highest_NQR_line_MHz": 73.2}, "N": {"Vzz_1e21_V_per_m2": -0.55, "asymmetry": 0.0, "isotope": "14N", "quadrupole_coupling_size_MHz": 0.27, "highest_NQR_line_MHz": 0.202}}}, "ground_state": {"method": "r²SCAN", "program": "dft", "energy_above_hull_meV_per_atom": 43, "magnetic_order": "none"}, "notes_on_the_results": {"notes": ["By Löwdin's projections in the DFT code, Au's d orbitals hold 9.52 electrons, and dxy + dx²−y² − (dxz + dyz)/2 − dz² is +0.10, with z along the axis of Vzz. These counts move charge from anions to cations, so they compare only between sites with like neighbours, and to about 0.03 electron. A positive imbalance makes Vzz more positive, but uneven p orbitals, which aren't counted, often outweigh it.", "The gradient at Au is less sure than the known error says. Those of linear gold(I) were 11 to 38% too small, and those of square-planar gold(III) up to 1.9 mm/s off, most of all where the measured one is near zero.", "At Hf1, Hf2, In and N, a coarser mesh of k-points may change the gradient by up to a quarter, or by 0.04 × 10²¹ V/m² where it is small."]}, "run_times": {"this_property": ["r²SCAN single point with electric field gradients (8 atoms, 3,750 k-points): 90 s on 4 vCPUs (Intel Xeon).", "r²SCAN single point with electric field gradients on a coarser k-mesh as a check (8 atoms, 1,815 k-points): 63 s on 4 vCPUs (Intel Xeon).", "r²SCAN single point (8 atoms, 900 k-points): 51 s on 4 vCPUs (AMD EPYC).", "Together these used 14 vCPU-minutes."]}}